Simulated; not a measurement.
{"formula": "SrLaAlO4", "space_group": "I4mm", "property": "spin–orbit splittings at the band edges", "method": {"name": "r²SCAN with spin–orbit coupling", "program": "dft", "known_error": "In our tests on 11 semiconductors with no atom heavier than tellurium, r²SCAN's split-off energies were typically 5% under the measured ones (in Carrier and Wei, arXiv:cond-mat/0403409), while its gaps are usually too narrow, and its spin splittings have had only one test against measurement (Sakano et al., arXiv:1205.3005)."}, "notes": ["The bands, and so the gap, were made self-consistent with spin–orbit coupling, with no atom moved.", "Coordinates of k are in the reciprocal axes of the conventional cell.", "The remaining notes are on the crystal's structure and ground state.", "The gap in r²SCAN is typically 20 to 30% too narrow, by our tests."], "structure": {"cell": {"a": 3.766, "c": 12.512}, "sites": [["Sr", "2a", 0, 0, 0], ["La", "2a", 0, 0, 0.2838], ["Al", "2a", 0, 0, 0.6365], ["O", "2a", 0, 0, 0.4795], ["O", "2a", 0, 0, 0.8028], ["O", "4b", 0, 0.5, 0.1461]], "relaxed_in": "r²SCAN", "starting_structure": "a calculated one from the Materials Project"}, "values": {"r²SCAN_gap_without_the_coupling_eV": 3.53, "r²SCAN_gap_with_the_coupling_eV": 3.51, "valence_top_at": "near k = (0.25, 0, 0)", "conduction_bottom_at": "zone-boundary point k = (0, 0, 1)", "valence_spin_splitting_meV": 49, "conduction_spin_splitting_meV": 0, "conduction_spin_splitting_coefficient_α_eV_Å": "under 0.05"}, "ground_state": {"method": "r²SCAN", "program": "dft", "energy_above_hull_meV_per_atom": 5, "magnetic_order": "none"}, "notes_on_the_results": {"notes": ["Without the coupling, neither edge is a threefold level that lies clear of the other bands, so no split-off energy is given.", "Spins at the valence edge: the band's two branches lie 49 meV apart. The edge is a valley away from the k-points at which time reversal makes them meet, so it has no linear coefficient.", "Spins at the conduction edge: the band's two branches lie within 1 meV of each other. Near the zone-boundary point k = (0, 0, 1) they have no splitting that is linear in k, or one with a coefficient under 0.05 eV Å. The fit gives about 0.014, which is too small to be resolved here.", "The remaining notes are on the crystal's structure and ground state.", "The crystal lies 5 meV per atom above another structure of this formula, one from our own calculations in space group C2/m."]}, "run_times": {"this_property": ["r²SCAN+SOC single point with band energies (7 atoms, 100 k-points, with a search for the band edges over many further k-points): 10 s on 16 vCPUs (AMD EPYC)."]}}